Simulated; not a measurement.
{"formula": "YHfNi2As2", "space_group": "P6_3/mmc", "property": "plasma frequency and Fermi velocity", "method": {"name": "r²SCAN", "program": "The DFT code and BoltzTraP2 26.3.1", "known_error": "In our tests on 28 metals, its plasma frequencies missed the measured ones by 13% in the median and were mostly too high, most of all in the magnets Fe and FeSn, at 1.7 and 2.6 times the measured."}, "notes": ["BoltzTraP2 interpolated the bands from 10192 irreducible k-points. The sums over the Fermi surface are at 300 K, without spin–orbit coupling. The plasma frequency is Drude's, unscreened. All electrons are taken to have one mean free path λ, which isn't calculated. Correlations that make electrons heavier are left out."], "caution": "Some of these results are doubtful; see the notes after them.", "values": {"plasma_frequency_eV": 3.01, "rms_fermi_velocity_1e5_m_per_s": 3.94, "resistivity_times_mean_free_path_1e-16_ohm_m2": 22.8, "lowest_plasma_frequency_eV": 2.9, "highest_plasma_frequency_eV": 3.21, "resistivity_times_mean_free_path_along_best_axis_1e-16_ohm_m2": 18.1, "resistivity_times_mean_free_path_along_worst_axis_1e-16_ohm_m2": 26.3}, "structure": {"cell": {"a": 3.959, "c": 14.895}, "sites": [["Y", "2a", 0, 0, 0], ["Hf", "2b", 0, 0, 0.25], ["Ni", "4f", "1/3", "2/3", 0.1587], ["As", "4f", "1/3", "2/3", 0.6229]], "relaxed_in": "r²SCAN", "starting_structure": "a calculated one from the Open Quantum Materials Database"}, "ground_state": {"method": "r²SCAN", "program": "dft", "energy_above_hull_meV_per_atom": 0, "magnetic_order": "none"}, "notes_on_the_results": {"notes": ["The plasma frequency is 2.90 eV in the ab plane and 3.21 along c, with a root mean square of 3.01. On their own k-mesh, these sums have 0.38 states per eV and atom at the Fermi level.", "The resistivity times λ is 26.3 × 10⁻¹⁶ Ω m² in the ab plane and 18.1 along c, with a harmonic mean of 22.8.", "These figures aren't quite converged: between the two densest k-meshes that were used, the lowest, the middle and the highest plasma frequency differ by 0.01, 0.01 and 0.19 eV, and their root mean square by 2%."]}, "run_times": {"this_property": ["r²SCAN single point with band energies (12 atoms, 300 k-points, bands at 57 k-points): 24 s on 4 vCPUs (AMD EPYC).", "r²SCAN single point with band energies, 24 runs (12 atoms, 300 k-points): from 10 s (bands at 99 k-points) to 48 s (bands at 1,132 k-points) on 16 vCPUs (AMD EPYC), summing to 12 min.", "BoltzTraP2, band interpolation and Boltzmann transport, 5 runs (12 atoms, 10 bands): from 3 s (57 irreducible k-points) to 16 s (1,400 irreducible k-points) on 4 vCPUs (Intel Xeon), summing to 30 s.", "BoltzTraP2, band interpolation and Boltzmann transport, 2 runs (12 atoms, 10 bands): 2.1 min (3,970 irreducible k-points) and 12 min (10,192 irreducible k-points) on 32 vCPUs (AMD EPYC).", "Together these used 11 vCPU-hours."]}}